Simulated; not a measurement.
{"formula": "CsK4Pd3F12", "space_group": "Im-3", "property": "electric field gradients and quadrupole couplings", "method": {"name": "r²SCAN", "program": "dft", "known_error": "In our tests on 74 crystals, none a known magnet or with a U, 83 quadrupole couplings lay typically 10% from the measured ones, but small ones can be far off, and in four salts with nearly degenerate d orbitals Fe's Mössbauer splittings were mostly 1.6 to 3 times too large."}, "notes": ["The gradients are for atoms at rest. Vzz is the tensor's principal value of largest size. A coupling is the size of eQVzz/h, for the isotope's tabulated quadrupole moment Q (Stone, IAEA, INDC(NDS)-0833, 2021).", "The gradients are those of the magnetic state, whose order, uneven filling of the orbitals or slight distortion can give a site a gradient or an asymmetry that the structure's symmetry forbids. Where it makes a site's atoms differ, the largest is given. An NQR line leaves out the hyperfine field of that order, which would split it.", "The remaining notes are on the crystal's structure and ground state.", "Without a U, r²SCAN can turn an insulating oxide or halide with moments into a metal.", "r²SCAN can give a metal moments that are too large, or that the real one lacks, and can choose the wrong order."], "caution": "Some of these results are doubtful; see the notes after them.", "structure": {"cell": {"a": 9.054}, "sites": [["Cs", "2a", 0, 0, 0], ["K", "8c", 0.25, 0.25, 0.25], ["Pd", "6b", 0, 0.5, 0.5], ["F", "24g", 0, 0.147, 0.3416]], "relaxed_in": "r²SCAN", "starting_structure": "a calculated one from the Alexandria database"}, "values": {"sites": {"Cs": {"Vzz_1e21_V_per_m2": 0.0}, "K": {"Vzz_1e21_V_per_m2": 2.06, "asymmetry": 0.0, "Vzz_axis": "along ⟨111⟩", "isotope": "39K", "quadrupole_coupling_size_MHz": 3.01, "highest_NQR_line_MHz": 1.5}, "Pd": {"Vzz_1e21_V_per_m2": null}, "F": {"Vzz_1e21_V_per_m2": 15.2, "asymmetry": 0.05}}}, "ground_state": {"method": "r²SCAN", "program": "dft", "energy_above_hull_meV_per_atom": 72, "magnetic_order": "ferromagnetic", "kind_of_order_is_decided_in_this_method": false}, "notes_on_the_results": {"notes": ["In 10²¹ V/m², Vzz comes out as −20.0 (asymmetry 0.53) at Pd. That isn't given as a value, since it's what is left of large parts that cancel, on which our codes have disagreed.", "Among the atoms of K, Vzz lies along 4 different directions.", "At F, a coarser mesh of k-points may change the gradient by up to a quarter, or by 0.04 × 10²¹ V/m² where it is small.", "The remaining notes are on the crystal's structure and ground state.", "The magnetic order is undecided, since the lowest states are too close to rank with confidence.", "The ground state's Fermi level lies less than 0.1 eV below a gap of about 2.3 eV, with 1 hole between them for every 20 atoms. A functional without exact exchange, or a high symmetry, can spread out a carrier that the real crystal traps."]}, "run_times": {"this_property": ["r²SCAN single point with electric field gradients, 2 runs (20 atoms, spin-polarised): 27 s (256 k-points) and 46 s (8×8×8 k-mesh) on 16 vCPUs (Intel Xeon)."]}}